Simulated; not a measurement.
{"formula": "VW", "space_group": "Imma", "property": "plasma frequency and Fermi velocity", "method": {"name": "r²SCAN", "program": "The DFT code and BoltzTraP2 26.3.1", "known_error": "In our tests on 28 metals, its plasma frequencies missed the measured ones by 13% in the median and were mostly too high, most of all in the magnets Fe and FeSn, at 1.7 and 2.6 times the measured."}, "notes": ["BoltzTraP2 interpolated the bands from 1372 irreducible k-points. The sums over the Fermi surface are at 300 K, without spin–orbit coupling. The plasma frequency is Drude's, unscreened. All electrons are taken to have one mean free path λ, which isn't calculated. Correlations that make electrons heavier are left out."], "structure": {"cell": {"a": 3.077, "b": 4.302, "c": 8.763}, "sites": [["V", "4e", 0, 0.25, 0.1244], ["W", "4e", 0, 0.25, 0.6247]], "relaxed_in": "r²SCAN", "starting_structure": "a calculated one from the Open Quantum Materials Database"}, "values": {"plasma_frequency_eV": 6.53, "rms_fermi_velocity_1e5_m_per_s": 5.25, "resistivity_times_mean_free_path_1e-16_ohm_m2": 6.84, "lowest_plasma_frequency_eV": 5.77, "highest_plasma_frequency_eV": 7.06, "resistivity_times_mean_free_path_along_best_axis_1e-16_ohm_m2": 5.85, "resistivity_times_mean_free_path_along_worst_axis_1e-16_ohm_m2": 8.3}, "ground_state": {"method": "r²SCAN", "program": "dft", "energy_above_hull_meV_per_atom": 0, "magnetic_order": "none"}, "notes_on_the_results": {"notes": ["The plasma frequency is 7.06 eV along a, 6.69 along b and 5.77 along c, with a root mean square of 6.53. On their own k-mesh, these sums have 0.86 states per eV and atom at the Fermi level.", "The resistivity times λ is 5.85 × 10⁻¹⁶ Ω m² along a, 6.78 along b and 8.30 along c, with a harmonic mean of 6.84."]}, "run_times": {"this_property": ["r²SCAN single point with band energies, 4 runs (4 atoms, 960 k-points): from 8 s to 16 s (both of those: bands at 320 k-points) on 4 vCPUs, summing to 51 s.", "r²SCAN single point with band energies (4 atoms, 960 k-points, bands at 1,372 k-points): 8 s on 16 vCPUs (AMD EPYC).", "BoltzTraP2, band interpolation and Boltzmann transport, 3 runs (4 atoms, 6 bands): from 18 s (210 irreducible k-points) to 24 s (1,372 irreducible k-points) on 4 vCPUs (AMD EPYC), summing to 62 s.", "Together these used 9.7 vCPU-minutes."]}}